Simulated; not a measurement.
{"formula": "TlAgF5", "space_group": "Immm", "property": "band gap", "method": {"name": "HSE06, without phonons or spin–orbit coupling, but for the values that name the coupling", "program": "dft", "known_error": "We have no test on such magnets, and in our tests on 44 magnetic insulators of 3d metals HSE06 missed the measured gap by 0.7 eV on average."}, "notes": ["Whether the gap is direct is judged in the zone of the magnetic cell, which is twice as large as the crystal's primitive cell and folds its bands.", "That is with the moments along c, and is only an estimate, since a magnet's band edges may be other states in the two methods.", "The remaining notes are on the crystal's structure and ground state.", "r²SCAN can choose the wrong magnetic order, or give one to a crystal that really has none."], "structure": {"cell": {"a": 4.243, "b": 6.747, "c": 8.41}, "sites": [["Tl", "2a", 0, 0, 0], ["Ag", "2c", 0.5, 0.5, 0], ["F", "2b", 0, 0.5, 0.5], ["F", "4g", 0, 0.3134, 0], ["F", "4i", 0, 0, 0.2611]], "relaxed_in": "r²SCAN", "starting_structure": "a calculated one from the Alexandria database"}, "values": {"band_gap_eV": 2.28, "gap_type": "indirect", "least_direct_gap_eV": 2.61, "band_gap_with_spin_orbit_eV": 2.25, "sizes_of_the_largest_moments_within_atomic_spheres_μB": {"Ag": 0.59}}, "ground_state": {"method": "r²SCAN", "program": "dft", "energy_above_hull_meV_per_atom": 103, "band_gap_eV": 0.76, "band_gap_with_spin_orbit_eV": 0.73, "magnetic_order": "antiferromagnetic"}, "notes_on_the_results": {"notes": ["The gap with spin–orbit coupling is HSE06's, less the 0.03 eV that the coupling takes from the gap in r²SCAN on this structure."]}, "run_times": {"this_property": ["HSE06 single point with band energies (14 atoms, 32 k-points, bands at 7 k-points, spin-polarised): 54 s on 16 vCPUs (Intel Xeon)."]}}